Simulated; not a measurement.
{"series": "on GaAs(110), with one OH on each top Ga and one H on each top As: MMe₃ binds at O–H and loses Me as CH₄", "what_changes": "the central atom M", "about": "These values are gathered from the members' own records, and the series may have further members that aren't given here. A pair of members is compared in the methods that have both. The methods disagree on it if two put it in opposite orders, each by more than any stated margin, and it's otherwise too close to tell if one is within that margin. Signs are counted likewise. A percentage is null where the mean size is within the margin. Agreement between methods doesn't show that they're right.", "quantities": [{"quantity": "the barrier from the lowest earlier minimum on the surface to the saddle, in eV", "methods_and_checks": ["Plane-wave PAW DFT on slabs in the DFT code, with no zero-point terms. A learned potential proposed the structures, r²SCAN+rVV10 converged them, and any other method is a single point on those. This sort of step missed our check against measurements. Against 4 measured apparent activation energies, of silanes with silica's OH and of water with Al–CH₃, with zero-point terms added, r²SCAN+rVV10 was off by 0.27 eV on average (31% of their mean size), and too low in 2. On the same structures the error was 0.26 eV (30%) in HSE06-D3(BJ), 0.28 eV (33%) in rev-vdW-DF2, 0.48 eV (56%) in RPBE. Of 5 differences over 0.3 eV between those cases, r²SCAN+rVV10 had the right sign in 3, and was off by 0.45 eV (55%) on average. One reference was measured in supercritical CO₂, and one is our slope through two measured rates. No barrier of a metal precursor, or on a nitride, was checked. As a rough test of energies, one molecule's ligand exchanges in r²SCAN+rVV10 released this share of a whole cycle's measured heat, which includes the film's condensation: 72% for Al₂O₃. RPBE has no dispersion term, so can put a state that dispersion binds, as it does a large adsorbed molecule, far too high. The methods' agreement is therefore also counted without it."], "members": [{"member": "Al (monomer)", "r²SCAN+rVV10": 0.77, "HSE06-D3(BJ)": 0.81, "rev-vdW-DF2": 0.75, "RPBE": 0.66, "ωB97M-V": 0.91}, {"member": "In", "r²SCAN+rVV10": 0.71, "HSE06-D3(BJ)": 0.8, "rev-vdW-DF2": 0.69, "RPBE": 0.69, "ωB97M-V": 0.89}], "agreement": {"margin": 0.03, "all methods but RPBE": {"on_each_member's_sign": {"agree": 2, "disagree": 0}, "on_each_pair's_order": {"agree": 0, "disagree": 0, "too_close_to_tell": 1}}, "all methods": {"on_each_member's_sign": {"agree": 2, "disagree": 0}, "on_each_pair's_order": {"agree": 0, "disagree": 0, "too_close_to_tell": 1}}, "HSE06-D3(BJ) against r²SCAN+rVV10": {"on_each_member's_sign": {"agree": 2, "disagree": 0}, "on_each_pair's_order": {"agree": 0, "disagree": 0, "too_close_to_tell": 1}, "mean_difference": 0.065, "mean_absolute_difference_as_percent_of_the_mean_size": 8.8, "mean_absolute_difference_in_changes_between_members_as_percent_of_their_mean_size": 83.3}, "rev-vdW-DF2 against r²SCAN+rVV10": {"on_each_member's_sign": {"agree": 2, "disagree": 0}, "on_each_pair's_order": {"agree": 1, "disagree": 0}, "mean_difference": -0.02, "mean_absolute_difference_as_percent_of_the_mean_size": 2.7, "mean_absolute_difference_in_changes_between_members_as_percent_of_their_mean_size": 0.0}, "ωB97M-V against r²SCAN+rVV10": {"on_each_member's_sign": {"agree": 2, "disagree": 0}, "on_each_pair's_order": {"agree": 0, "disagree": 0, "too_close_to_tell": 1}, "mean_difference": 0.16, "mean_absolute_difference_as_percent_of_the_mean_size": 21.6, "mean_absolute_difference_in_changes_between_members_as_percent_of_their_mean_size": 66.7}, "RPBE against r²SCAN+rVV10": {"on_each_member's_sign": {"agree": 2, "disagree": 0}, "on_each_pair's_order": {"agree": 0, "disagree": 0, "too_close_to_tell": 1}, "mean_difference": -0.065, "mean_absolute_difference_as_percent_of_the_mean_size": 8.8, "mean_absolute_difference_in_changes_between_members_as_percent_of_their_mean_size": 150.0}}}, {"quantity": "the largest rise on the whole way from the reactants to the products, any desorption included, in eV", "methods_and_checks": ["Plane-wave PAW DFT on slabs in the DFT code, with no zero-point terms. A learned potential proposed the structures, r²SCAN+rVV10 converged them, and any other method is a single point on those. This sort of step missed our check against measurements. Against 4 measured apparent activation energies, of silanes with silica's OH and of water with Al–CH₃, with zero-point terms added, r²SCAN+rVV10 was off by 0.27 eV on average (31% of their mean size), and too low in 2. On the same structures the error was 0.26 eV (30%) in HSE06-D3(BJ), 0.28 eV (33%) in rev-vdW-DF2, 0.48 eV (56%) in RPBE. Of 5 differences over 0.3 eV between those cases, r²SCAN+rVV10 had the right sign in 3, and was off by 0.45 eV (55%) on average. One reference was measured in supercritical CO₂, and one is our slope through two measured rates. No barrier of a metal precursor, or on a nitride, was checked. As a rough test of energies, one molecule's ligand exchanges in r²SCAN+rVV10 released this share of a whole cycle's measured heat, which includes the film's condensation: 72% for Al₂O₃. RPBE has no dispersion term, so can put a state that dispersion binds, as it does a large adsorbed molecule, far too high. The methods' agreement is therefore also counted without it."], "members": [{"member": "Al (monomer)", "r²SCAN+rVV10": 0.77, "HSE06-D3(BJ)": 0.81, "rev-vdW-DF2": 0.75, "RPBE": 0.66, "ωB97M-V": 0.91}, {"member": "In", "r²SCAN+rVV10": 0.71, "HSE06-D3(BJ)": 0.8, "rev-vdW-DF2": 0.69, "RPBE": 0.69, "ωB97M-V": 0.89}], "agreement": {"margin": 0.03, "all methods but RPBE": {"on_each_member's_sign": {"agree": 2, "disagree": 0}, "on_each_pair's_order": {"agree": 0, "disagree": 0, "too_close_to_tell": 1}}, "all methods": {"on_each_member's_sign": {"agree": 2, "disagree": 0}, "on_each_pair's_order": {"agree": 0, "disagree": 0, "too_close_to_tell": 1}}, "HSE06-D3(BJ) against r²SCAN+rVV10": {"on_each_member's_sign": {"agree": 2, "disagree": 0}, "on_each_pair's_order": {"agree": 0, "disagree": 0, "too_close_to_tell": 1}, "mean_difference": 0.065, "mean_absolute_difference_as_percent_of_the_mean_size": 8.8, "mean_absolute_difference_in_changes_between_members_as_percent_of_their_mean_size": 83.3}, "rev-vdW-DF2 against r²SCAN+rVV10": {"on_each_member's_sign": {"agree": 2, "disagree": 0}, "on_each_pair's_order": {"agree": 1, "disagree": 0}, "mean_difference": -0.02, "mean_absolute_difference_as_percent_of_the_mean_size": 2.7, "mean_absolute_difference_in_changes_between_members_as_percent_of_their_mean_size": 0.0}, "ωB97M-V against r²SCAN+rVV10": {"on_each_member's_sign": {"agree": 2, "disagree": 0}, "on_each_pair's_order": {"agree": 0, "disagree": 0, "too_close_to_tell": 1}, "mean_difference": 0.16, "mean_absolute_difference_as_percent_of_the_mean_size": 21.6, "mean_absolute_difference_in_changes_between_members_as_percent_of_their_mean_size": 66.7}, "RPBE against r²SCAN+rVV10": {"on_each_member's_sign": {"agree": 2, "disagree": 0}, "on_each_pair's_order": {"agree": 0, "disagree": 0, "too_close_to_tell": 1}, "mean_difference": -0.065, "mean_absolute_difference_as_percent_of_the_mean_size": 8.8, "mean_absolute_difference_in_changes_between_members_as_percent_of_their_mean_size": 150.0}}}, {"quantity": "the saddle's energy from the gas, in eV", "methods_and_checks": ["Plane-wave PAW DFT on slabs in the DFT code, with no zero-point terms. A learned potential proposed the structures, r²SCAN+rVV10 converged them, and any other method is a single point on those. This sort of step missed our check against measurements. Against 4 measured apparent activation energies, of silanes with silica's OH and of water with Al–CH₃, with zero-point terms added, r²SCAN+rVV10 was off by 0.27 eV on average (31% of their mean size), and too low in 2. On the same structures the error was 0.26 eV (30%) in HSE06-D3(BJ), 0.28 eV (33%) in rev-vdW-DF2, 0.48 eV (56%) in RPBE. Of 5 differences over 0.3 eV between those cases, r²SCAN+rVV10 had the right sign in 3, and was off by 0.45 eV (55%) on average. One reference was measured in supercritical CO₂, and one is our slope through two measured rates. No barrier of a metal precursor, or on a nitride, was checked. As a rough test of energies, one molecule's ligand exchanges in r²SCAN+rVV10 released this share of a whole cycle's measured heat, which includes the film's condensation: 72% for Al₂O₃. RPBE has no dispersion term, so can put a state that dispersion binds, as it does a large adsorbed molecule, far too high. The methods' agreement is therefore also counted without it."], "members": [{"member": "Al (monomer)", "r²SCAN+rVV10": -0.81, "HSE06-D3(BJ)": -0.79, "rev-vdW-DF2": -0.64, "RPBE": 0.2, "ωB97M-V": -0.65}, {"member": "In", "r²SCAN+rVV10": -0.41, "HSE06-D3(BJ)": -0.33, "rev-vdW-DF2": -0.23, "RPBE": 0.7, "ωB97M-V": -0.21}], "agreement": {"margin": 0.03, "all methods but RPBE": {"on_each_member's_sign": {"agree": 2, "disagree": 0}, "on_each_pair's_order": {"agree": 1, "disagree": 0}}, "all methods": {"on_each_member's_sign": {"agree": 0, "disagree": 2}, "on_each_pair's_order": {"agree": 1, "disagree": 0}}, "HSE06-D3(BJ) against r²SCAN+rVV10": {"on_each_member's_sign": {"agree": 2, "disagree": 0}, "on_each_pair's_order": {"agree": 1, "disagree": 0}, "mean_difference": 0.05, "mean_absolute_difference_as_percent_of_the_mean_size": 8.2, "mean_absolute_difference_in_changes_between_members_as_percent_of_their_mean_size": 15.0}, "rev-vdW-DF2 against r²SCAN+rVV10": {"on_each_member's_sign": {"agree": 2, "disagree": 0}, "on_each_pair's_order": {"agree": 1, "disagree": 0}, "mean_difference": 0.175, "mean_absolute_difference_as_percent_of_the_mean_size": 28.7, "mean_absolute_difference_in_changes_between_members_as_percent_of_their_mean_size": 2.5}, "ωB97M-V against r²SCAN+rVV10": {"on_each_member's_sign": {"agree": 2, "disagree": 0}, "on_each_pair's_order": {"agree": 1, "disagree": 0}, "mean_difference": 0.18, "mean_absolute_difference_as_percent_of_the_mean_size": 29.5, "mean_absolute_difference_in_changes_between_members_as_percent_of_their_mean_size": 10.0}, "RPBE against r²SCAN+rVV10": {"on_each_member's_sign": {"agree": 0, "disagree": 2}, "on_each_pair's_order": {"agree": 1, "disagree": 0}, "mean_difference": 1.06, "mean_absolute_difference_as_percent_of_the_mean_size": 173.8, "mean_absolute_difference_in_changes_between_members_as_percent_of_their_mean_size": 25.0}}}, {"quantity": "the adsorption energy, in eV", "methods_and_checks": ["Plane-wave PAW DFT on slabs in the DFT code, with no zero-point terms. A learned potential proposed the structures, r²SCAN+rVV10 converged them, and any other method is a single point on those. This sort of step missed our check against measurements. Against 4 measured apparent activation energies, of silanes with silica's OH and of water with Al–CH₃, with zero-point terms added, r²SCAN+rVV10 was off by 0.27 eV on average (31% of their mean size), and too low in 2. On the same structures the error was 0.26 eV (30%) in HSE06-D3(BJ), 0.28 eV (33%) in rev-vdW-DF2, 0.48 eV (56%) in RPBE. Of 5 differences over 0.3 eV between those cases, r²SCAN+rVV10 had the right sign in 3, and was off by 0.45 eV (55%) on average. One reference was measured in supercritical CO₂, and one is our slope through two measured rates. No barrier of a metal precursor, or on a nitride, was checked. As a rough test of energies, one molecule's ligand exchanges in r²SCAN+rVV10 released this share of a whole cycle's measured heat, which includes the film's condensation: 72% for Al₂O₃. RPBE has no dispersion term, so can put a state that dispersion binds, as it does a large adsorbed molecule, far too high. The methods' agreement is therefore also counted without it."], "members": [{"member": "Al (monomer)", "r²SCAN+rVV10": -1.58, "HSE06-D3(BJ)": -1.61, "rev-vdW-DF2": -1.39, "RPBE": -0.46, "ωB97M-V": -1.56}, {"member": "In", "r²SCAN+rVV10": -1.12, "HSE06-D3(BJ)": -1.13, "rev-vdW-DF2": -0.92, "RPBE": 0.0, "ωB97M-V": -1.1}], "agreement": {"margin": 0.03, "all methods but RPBE": {"on_each_member's_sign": {"agree": 2, "disagree": 0}, "on_each_pair's_order": {"agree": 1, "disagree": 0}}, "all methods": {"on_each_member's_sign": {"agree": 1, "disagree": 0, "too_close_to_tell": 1}, "on_each_pair's_order": {"agree": 1, "disagree": 0}}, "HSE06-D3(BJ) against r²SCAN+rVV10": {"on_each_member's_sign": {"agree": 2, "disagree": 0}, "on_each_pair's_order": {"agree": 1, "disagree": 0}, "mean_difference": -0.02, "mean_absolute_difference_as_percent_of_the_mean_size": 1.5, "mean_absolute_difference_in_changes_between_members_as_percent_of_their_mean_size": 4.3}, "rev-vdW-DF2 against r²SCAN+rVV10": {"on_each_member's_sign": {"agree": 2, "disagree": 0}, "on_each_pair's_order": {"agree": 1, "disagree": 0}, "mean_difference": 0.195, "mean_absolute_difference_as_percent_of_the_mean_size": 14.4, "mean_absolute_difference_in_changes_between_members_as_percent_of_their_mean_size": 2.2}, "ωB97M-V against r²SCAN+rVV10": {"on_each_member's_sign": {"agree": 2, "disagree": 0}, "on_each_pair's_order": {"agree": 1, "disagree": 0}, "mean_difference": 0.02, "mean_absolute_difference_as_percent_of_the_mean_size": 1.5, "mean_absolute_difference_in_changes_between_members_as_percent_of_their_mean_size": 0.0}, "RPBE against r²SCAN+rVV10": {"on_each_member's_sign": {"agree": 1, "disagree": 0, "too_close_to_tell": 1}, "on_each_pair's_order": {"agree": 1, "disagree": 0}, "mean_difference": 1.12, "mean_absolute_difference_as_percent_of_the_mean_size": 83.0, "mean_absolute_difference_in_changes_between_members_as_percent_of_their_mean_size": 0.0}}}, {"quantity": "the reaction energy, in eV", "methods_and_checks": ["Plane-wave PAW DFT on slabs in the DFT code, with no zero-point terms. A learned potential proposed the structures, r²SCAN+rVV10 converged them, and any other method is a single point on those. This sort of step missed our check against measurements. Against 4 measured apparent activation energies, of silanes with silica's OH and of water with Al–CH₃, with zero-point terms added, r²SCAN+rVV10 was off by 0.27 eV on average (31% of their mean size), and too low in 2. On the same structures the error was 0.26 eV (30%) in HSE06-D3(BJ), 0.28 eV (33%) in rev-vdW-DF2, 0.48 eV (56%) in RPBE. Of 5 differences over 0.3 eV between those cases, r²SCAN+rVV10 had the right sign in 3, and was off by 0.45 eV (55%) on average. One reference was measured in supercritical CO₂, and one is our slope through two measured rates. No barrier of a metal precursor, or on a nitride, was checked. As a rough test of energies, one molecule's ligand exchanges in r²SCAN+rVV10 released this share of a whole cycle's measured heat, which includes the film's condensation: 72% for Al₂O₃. RPBE has no dispersion term, so can put a state that dispersion binds, as it does a large adsorbed molecule, far too high. The methods' agreement is therefore also counted without it."], "members": [{"member": "Al (monomer)", "r²SCAN+rVV10": -2.71, "HSE06-D3(BJ)": -2.66, "rev-vdW-DF2": -2.51, "RPBE": -1.86, "ωB97M-V": -2.67}, {"member": "In", "r²SCAN+rVV10": -1.76, "HSE06-D3(BJ)": -1.67, "rev-vdW-DF2": -1.58, "RPBE": -0.96, "ωB97M-V": -1.66}], "agreement": {"margin": 0.03, "all methods but RPBE": {"on_each_member's_sign": {"agree": 2, "disagree": 0}, "on_each_pair's_order": {"agree": 1, "disagree": 0}}, "all methods": {"on_each_member's_sign": {"agree": 2, "disagree": 0}, "on_each_pair's_order": {"agree": 1, "disagree": 0}}, "HSE06-D3(BJ) against r²SCAN+rVV10": {"on_each_member's_sign": {"agree": 2, "disagree": 0}, "on_each_pair's_order": {"agree": 1, "disagree": 0}, "mean_difference": 0.07, "mean_absolute_difference_as_percent_of_the_mean_size": 3.1, "mean_absolute_difference_in_changes_between_members_as_percent_of_their_mean_size": 4.2}, "rev-vdW-DF2 against r²SCAN+rVV10": {"on_each_member's_sign": {"agree": 2, "disagree": 0}, "on_each_pair's_order": {"agree": 1, "disagree": 0}, "mean_difference": 0.19, "mean_absolute_difference_as_percent_of_the_mean_size": 8.5, "mean_absolute_difference_in_changes_between_members_as_percent_of_their_mean_size": 2.1}, "ωB97M-V against r²SCAN+rVV10": {"on_each_member's_sign": {"agree": 2, "disagree": 0}, "on_each_pair's_order": {"agree": 1, "disagree": 0}, "mean_difference": 0.07, "mean_absolute_difference_as_percent_of_the_mean_size": 3.1, "mean_absolute_difference_in_changes_between_members_as_percent_of_their_mean_size": 6.3}, "RPBE against r²SCAN+rVV10": {"on_each_member's_sign": {"agree": 2, "disagree": 0}, "on_each_pair's_order": {"agree": 1, "disagree": 0}, "mean_difference": 0.825, "mean_absolute_difference_as_percent_of_the_mean_size": 36.9, "mean_absolute_difference_in_changes_between_members_as_percent_of_their_mean_size": 5.3}}}]}